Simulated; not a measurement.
{"material": "amorphous SiO₂/largely crystalline HfO₂ with an oxide layer of 75% W and 25% Na", "family": "dipole layers between amorphous silica and largely crystalline hafnia", "design": {"dopant": "W", "codopant": "Na", "share": 25}, "added_cations_1e14_per_cm2": {"Na": 1.81, "W": 5.44}, "method": "Learned potentials made this structure. NEP89 quenched the two films, and PET-MAD relaxed them, and then, with every mass set to 25 u, melted the middle of the stack at 5000 K, held it at 3200 K for 4.5 ps, cooled it to 1400 K in 9 ps and then to 100 K, and relaxed it. r²SCAN at 500 eV (PAW, Γ point, dipole correction) then relaxed it for up to 12 steps, towards 0.12 eV/Å. Atoms tagged 0 stayed where the potentials put them, and those tagged 2 moved as one body. The undoped stacks' and crystalline oxides' values were calculated beforehand in the DFT code, with the same PAW files. A threshold shift is the vacuum step of a blank, which is the same stack with a layer of HfO₂, less this stack's.", "check_against_measurements": "This method missed its check: for six elements, differences between mean shifts were 0.32 V off, where 0.25 was allowed and predicting no change gives 0.44. That supports a large change's direction, and not its size. The other quantities are unchecked. No measured shift was compared for Na. No measured shift was compared for W.", "limits": "There is no silicon channel, gate metal or fixed charge, and the layer was put at the interface by hand. The potentials have no explicit long-range electrostatics. PET-MAD's energies favour large dipoles more than r²SCAN's do, so it probably exaggerates differences between layers. The slab's free faces can set its gap. The melt's height is fixed by an assumed volume for each oxide, which the added thickness mostly repeats.", "note": "This is one small glass. Its step scatters from glass to glass by 0.6 to 1.2 V, depending on the layer, so only the mean of many is a prediction. A state's shares are as the DFT code divides it among the atoms, and another division would give other shares.", "zero_of_the_shifts": "The blank only adds HfO₂ to HfO₂, which should shift nothing, yet its vacuum step lies 0.26 ± 0.05 V from that of the stack with no layer, for an unknown cause. So the zero of these shifts is unsure by about that much, and those from the blank were mostly more negative than the measured ones.", "threshold_shift_of_all_cells_V": {"mean": -0.614, "standard_error": 0.08, "cells": 126, "mean_from_the_stack_with_no_layer": -0.355}, "r2SCAN": {"vacuum_step_hafnia_less_silica_eV": -0.901, "slab_gap_eV": 2.925, "highest_filled_state_shares": {"O": 0.95, "Si": 0.0, "Hf": 0.05, "W": 0.0, "Na": 0.0}, "lowest_empty_state_shares": {"O": 0.37, "Si": 0.02, "Hf": 0.01, "W": 0.6, "Na": 0.0}, "threshold_shift_V": -0.739, "largest_force_left_eV_per_angstrom": 0.084, "dopants": {"Na": {"effective_coordination_number": 3.96, "oxygen_bond_angstrom": 2.407, "share_of_its_oxygens_on_Si": 0.12, "share_of_its_oxygens_on_Hf": 0.75}, "W": {"effective_coordination_number": 4.34, "oxygen_bond_angstrom": 1.822, "share_of_its_oxygens_on_Si": 0.29, "share_of_its_oxygens_on_Hf": 0.5}}, "Si_O_Si_bridges": 44, "oxygens_on_one_Si": 8, "O_O_bonds": 0}, "HSE06_on_that_structure": {"vacuum_step_hafnia_less_silica_eV": -0.984, "slab_gap_eV": 4.038}, "structure_from_the_learned_potentials": {"cell_angstrom": [10.5, 10.5, 30.0], "elements": "O O Si O Si O Si O O O O Si O Si O O Si O O O O O O Si O O O O Si O O O Si Si Si O O Si O O Si O Si O O Si Si O O Si O Si Si O Si Si O O O O O O O O O O O Si O O Si Si O O Hf Hf O O O Hf Hf O O O O Hf Hf O Hf O Hf Hf O O O O O O O Hf Hf O O O O O O O O O Hf Hf O O O Hf Hf O O Hf O Hf O O O O Hf O Hf Hf O Hf Hf O O O O O Hf O Hf O O O W Na O O O O O O Na W O O O O O O O O O O O O W W W O W", "tags": "000011001110110101010000001100001000010110110011101011110100011001001010111221221112122122212111212211112111122112121222212221112221122212121221111111111111111111111111111", "positions_angstrom": [[2.664, 7.051, 7.461], [5.564, 3.476, 7.933], [6.219, 0.589, 6.963], [2.446, 10.055, 8.873], [3.117, 5.535, 12.682], [8.691, 1.043, 10.276], [6.163, 3.412, 6.432], [1.375, 8.033, 5.428], [3.303, 1.034, 13.996], [6.596, 6.422, 10.018], [8.41, 4.651, 14.148], [8.824, 4.387, 7.25], [4.584, 5.816, 11.983], [5.852, 3.123, 11.406], [7.292, 1.156, 8.075], [0.497, 5.498, 10.621], [5.41, 6.345, 5.939], [4.103, 7.135, 9.801], [6.736, 7.254, 5.629], [0.056, 9.885, 10.132], [0.376, 8.959, 7.68], [8.032, 5.595, 7.93], [9.531, 3.603, 8.49], [0.558, 3.048, 8.512], [3.46, 4.846, 8.511], [6.916, 9.828, 6.228], [3.294, 5.409, 14.289], [6.448, 10.017, 10.045], [0.179, 8.973, 6.081], [4.008, 6.889, 5.245], [3.392, 2.081, 8.533], [5.607, 4.732, 5.615], [0.804, 4.085, 11.305], [7.649, 8.38, 6.42], [3.836, 6.4, 8.388], [9.908, 4.815, 6.11], [5.872, 1.86, 5.966], [9.414, 10.385, 11.131], [5.21, 6.528, 7.537], [1.271, 7.753, 9.772], [8.506, 3.657, 12.886], [7.77, 8.082, 8.03], [5.276, 6.835, 10.892], [9.118, 7.078, 9.908], [9.162, 8.438, 5.782], [3.307, 0.58, 7.91], [7.824, 6.784, 8.999], [8.414, 2.124, 13.497], [9.986, 3.712, 12.181], [0.934, 4.253, 6.004], [2.209, 4.29, 12.121], [4.21, 3.451, 8.796], [7.208, 0.916, 9.656], [5.248, 2.572, 12.808], [1.085, 9.21, 9.091], [6.553, 9.548, 11.601], [0.987, 2.714, 5.382], [4.689, 3.697, 10.386], [1.383, 4.032, 7.533], [1.86, 5.415, 5.371], [4.829, 0.07, 7.659], [1.038, 3.034, 10.066], [6.327, 1.959, 10.432], [2.594, 0.757, 6.455], [7.766, 3.491, 6.451], [7.243, 3.914, 11.854], [0.278, 0.039, 5.575], [2.464, 6.873, 5.841], [5.764, 8.123, 11.769], [0.528, 1.597, 7.764], [0.071, 7.023, 10.574], [1.073, 1.298, 6.234], [1.253, 6.652, 17.181], [3.136, 4.671, 16.928], [9.544, 8.831, 20.446], [2.481, 8.68, 24.335], [1.01, 8.684, 22.941], [10.181, 3.371, 21.138], [8.981, 8.692, 22.734], [2.483, 1.679, 24.334], [7.724, 8.428, 18.01], [7.273, 1.609, 17.544], [9.623, 7.76, 18.422], [1.335, 10.432, 24.755], [7.165, 4.356, 16.6], [2.482, 5.177, 24.332], [10.398, 3.43, 23.219], [10.028, 5.013, 18.974], [7.735, 5.182, 24.319], [3.78, 6.929, 24.705], [5.145, 6.931, 23.229], [9.092, 0.845, 17.594], [3.779, 10.43, 24.71], [8.629, 10.178, 19.202], [7.429, 8.086, 20.068], [2.338, 5.822, 20.01], [8.982, 1.681, 22.737], [5.237, 2.143, 15.631], [1.014, 5.179, 22.936], [5.143, 10.431, 23.232], [4.07, 5.205, 20.537], [2.381, 0.4, 20.049], [5.182, 10.498, 21.024], [2.449, 2.914, 20.384], [3.727, 8.685, 22.749], [5.004, 3.41, 21.146], [3.679, 8.399, 19.15], [8.883, 9.484, 16.704], [7.572, 3.739, 19.813], [6.257, 8.682, 22.935], [5.146, 3.43, 23.228], [0.772, 1.815, 20.412], [9.995, 6.804, 20.976], [6.259, 1.679, 22.942], [10.476, 1.747, 18.665], [10.4, 6.931, 23.217], [6.336, 3.625, 18.291], [9.032, 6.934, 24.687], [6.589, 10.429, 24.753], [7.734, 8.682, 24.32], [8.985, 5.183, 22.734], [5.405, 0.649, 17.133], [1.335, 3.431, 24.755], [9.03, 10.434, 24.697], [3.731, 1.678, 22.748], [9.888, 1.261, 15.688], [10.492, 8.165, 16.312], [5.321, 10.196, 15.339], [7.737, 1.68, 24.325], [10.397, 10.434, 23.222], [3.779, 3.426, 24.704], [0.758, 6.517, 19.163], [9.011, 4.86, 20.579], [6.259, 5.182, 22.934], [6.59, 3.434, 24.75], [1.337, 6.928, 24.75], [5.023, 6.905, 21.084], [9.03, 3.432, 24.69], [5.487, 8.684, 20.229], [3.731, 5.177, 22.748], [4.048, 1.779, 20.509], [1.013, 1.682, 22.94], [6.591, 6.933, 24.748], [9.228, 6.775, 15.568], [9.293, 0.591, 14.134], [7.658, 1.511, 20.865], [10.174, 0.439, 12.458], [2.264, 6.905, 12.511], [3.524, 0.117, 17.694], [7.902, 10.161, 14.397], [1.235, 9.465, 17.337], [10.484, 9.297, 14.453], [5.411, 8.311, 14.153], [1.195, 8.276, 13.291], [10.357, 0.059, 21.138], [5.025, 2.066, 18.733], [5.977, 9.49, 18.314], [1.6, 7.465, 14.958], [2.199, 9.524, 12.759], [5.832, 10.47, 12.719], [10.394, 7.76, 12.04], [0.874, 4.422, 15.409], [7.073, 6.919, 16.98], [8.2, 9.436, 11.727], [5.15, 5.017, 18.903], [6.421, 6.387, 14.488], [7.652, 5.782, 15.534], [2.131, 5.496, 15.817], [2.406, 9.593, 18.739], [1.068, 8.597, 19.769], [4.981, 1.16, 14.098]]}, "structure_after_r2SCAN": {"cell_angstrom": [10.5, 10.5, 30.0], "elements": "O O Si O Si O Si O O O O Si O Si O O Si O O O O O O Si O O O O Si O O O Si Si Si O O Si O O Si O Si O O Si Si O O Si O Si Si O Si Si O O O O O O O O O O O Si O O Si Si O O Hf Hf O O O Hf Hf O O O O Hf Hf O Hf O Hf Hf O O O O O O O Hf Hf O O O O O O O O O Hf Hf O O O Hf Hf O O Hf O Hf O O O O Hf O Hf Hf O Hf Hf O O O O O Hf O Hf O O O W Na O O O O O O Na W O O O O O O O O O O O O W W W O W", "tags": "000011001110110101010000001100001000010110110011101011110100011001001010111221221112122122212111212211112111122112121222212221112221122212121221111111111111111111111111111", "positions_angstrom": [[2.664, 7.051, 7.461], [5.564, 3.476, 7.933], [6.219, 0.589, 6.963], [2.446, 10.055, 8.873], [3.227, 5.469, 12.612], [8.669, 1.052, 10.306], [6.163, 3.412, 6.432], [1.375, 8.033, 5.428], [3.43, 1.035, 14.04], [6.648, 6.417, 10.005], [8.517, 4.647, 13.964], [8.824, 4.387, 7.25], [4.701, 5.755, 11.939], [5.892, 3.055, 11.357], [7.292, 1.156, 8.075], [0.564, 5.462, 10.595], [5.41, 6.345, 5.939], [4.135, 7.124, 9.801], [6.736, 7.254, 5.629], [0.035, 9.868, 10.069], [0.376, 8.959, 7.68], [8.032, 5.595, 7.93], [9.531, 3.603, 8.49], [0.558, 3.048, 8.512], [3.46, 4.846, 8.511], [6.916, 9.828, 6.228], [3.475, 5.329, 14.212], [6.54, 9.912, 10.003], [0.179, 8.973, 6.081], [4.008, 6.889, 5.245], [3.392, 2.081, 8.533], [5.607, 4.732, 5.615], [0.887, 4.045, 11.269], [7.649, 8.38, 6.42], [3.836, 6.4, 8.388], [9.908, 4.815, 6.11], [5.872, 1.86, 5.966], [9.44, 10.376, 11.1], [5.21, 6.528, 7.537], [1.311, 7.74, 9.746], [8.595, 3.56, 12.786], [7.77, 8.082, 8.03], [5.331, 6.819, 10.865], [9.176, 7.051, 9.886], [9.162, 8.438, 5.782], [3.307, 0.58, 7.91], [7.867, 6.787, 8.993], [8.517, 2.062, 13.474], [10.077, 3.614, 12.107], [0.934, 4.253, 6.004], [2.297, 4.234, 12.075], [4.21, 3.451, 8.796], [7.207, 0.862, 9.647], [5.321, 2.563, 12.793], [1.099, 9.196, 9.077], [6.626, 9.495, 11.579], [0.987, 2.714, 5.382], [4.733, 3.688, 10.367], [1.383, 4.032, 7.533], [1.86, 5.415, 5.371], [4.829, 0.07, 7.659], [1.104, 3.003, 10.03], [6.216, 1.826, 10.396], [2.594, 0.757, 6.455], [7.766, 3.491, 6.451], [7.346, 3.766, 11.727], [0.278, 0.039, 5.575], [2.464, 6.873, 5.841], [5.805, 8.093, 11.765], [0.528, 1.597, 7.764], [0.129, 6.986, 10.555], [1.073, 1.298, 6.234], [1.569, 6.518, 17.032], [3.102, 4.24, 16.748], [9.908, 8.682, 20.306], [2.861, 8.498, 24.164], [1.391, 8.5, 22.771], [10.54, 3.202, 20.965], [9.362, 8.509, 22.564], [2.863, 1.496, 24.164], [8.06, 8.286, 17.907], [7.613, 1.474, 17.419], [9.977, 7.627, 18.278], [1.716, 10.249, 24.585], [7.435, 4.24, 16.407], [2.862, 4.994, 24.162], [10.779, 3.247, 23.048], [10.393, 4.861, 18.807], [8.116, 4.999, 24.148], [4.16, 6.746, 24.534], [5.525, 6.748, 23.058], [9.43, 0.726, 17.499], [4.159, 10.247, 24.539], [8.973, 10.044, 19.096], [7.774, 7.942, 19.941], [2.677, 5.663, 19.874], [9.362, 1.498, 22.566], [5.515, 2.05, 15.598], [1.394, 4.996, 22.765], [5.523, 10.248, 23.061], [4.398, 4.986, 20.364], [2.751, 0.235, 19.926], [5.553, 10.317, 20.864], [2.845, 2.779, 20.255], [4.108, 8.502, 22.578], [5.405, 3.219, 20.98], [4.016, 8.23, 18.979], [9.189, 9.383, 16.611], [7.916, 3.632, 19.596], [6.638, 8.499, 22.765], [5.526, 3.247, 23.058], [1.162, 1.664, 20.272], [10.356, 6.633, 20.81], [6.64, 1.496, 22.772], [10.858, 1.592, 18.54], [10.781, 6.748, 23.047], [6.656, 3.459, 18.092], [9.413, 6.751, 24.516], [6.969, 10.246, 24.583], [8.115, 8.499, 24.15], [9.366, 5.0, 22.563], [5.733, 0.477, 17.023], [1.715, 3.248, 24.585], [9.411, 10.251, 24.527], [4.112, 1.495, 22.578], [10.158, 1.203, 15.585], [10.775, 8.074, 16.206], [5.458, 10.095, 15.22], [8.117, 1.497, 24.154], [10.777, 10.251, 23.051], [4.16, 3.243, 24.534], [1.111, 6.365, 19.027], [9.37, 4.693, 20.404], [6.64, 4.999, 22.764], [6.97, 3.251, 24.579], [1.718, 6.745, 24.58], [5.385, 6.69, 20.901], [9.41, 3.25, 24.519], [5.819, 8.491, 20.088], [4.112, 4.994, 22.578], [4.425, 1.602, 20.364], [1.394, 1.499, 22.769], [6.971, 6.75, 24.578], [9.469, 6.709, 15.46], [9.453, 0.537, 14.079], [8.004, 1.353, 20.677], [10.28, 0.417, 12.376], [2.39, 6.837, 12.404], [3.85, -0.033, 17.564], [8.069, 10.125, 14.421], [1.537, 9.355, 17.223], [10.67, 9.262, 14.351], [5.243, 8.152, 14.089], [1.365, 8.242, 13.198], [10.742, -0.1, 20.977], [5.363, 1.884, 18.585], [6.312, 9.332, 18.176], [1.822, 7.433, 14.828], [2.403, 9.461, 12.642], [5.932, 10.466, 12.657], [10.492, 7.714, 12.021], [0.924, 4.4, 15.13], [7.372, 6.732, 16.99], [8.27, 9.393, 11.72], [5.386, 4.791, 18.681], [6.617, 6.451, 14.487], [7.88, 5.738, 15.422], [2.265, 5.284, 15.692], [2.746, 9.44, 18.602], [1.425, 8.439, 19.639], [5.114, 1.122, 14.066]]}, "run_times": ["melt and quench of 2 cells with the learned potential PET-MAD, 64 runs (171 atoms): 2,325 to 6,696 s each on 4 vCPUs (AMD EPYC, Intel Xeon).", "r²SCAN relaxation, 127 runs (171 atoms): 141 to 1,203 s each on 16 vCPUs (AMD EPYC, Intel Xeon).", "HSE06 single point, 4 runs (171 atoms): 728 to 1,085 s each on 16 vCPUs (AMD EPYC, Intel Xeon)."]}